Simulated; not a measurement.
{"formula": "KAm2NbO6", "space_group": "C2/m", "property": "Bader charges", "method": {"name": "r²SCAN, with Bader's analysis of the density", "program": "our DFT code", "known_error": "In our tests on over 100 crystals, our DFT code's and VASP's mean charges of an element differed by 0.01 e in the median, and by about 0.3 e at most, in perchlorates, where our DFT code's match a calculation with all the electrons."}, "notes": ["Sites are numbered by element in the order of the structure's list, and are given only where an element's atoms differ by 0.05 e or more.", "A Bader charge is not an oxidation state: in a salt it's usually smaller, and in an alloy it also counts how the atoms share the space.", "Our own script averages the atoms' charges, and gives any maximum of the density on a bond between two like atoms of a non-metal or metalloid to those atoms.", "The values leave out spin–orbit coupling.", "The remaining notes are on the crystal's structure and ground state.", "Nearly all the compounds of Am from which the hull is built are copies of like elements' compounds, so a missing competing phase is likelier than usual.", "A partly filled 5f shell has several states in r²SCAN, and a calculation can end in one that is up to 0.1 eV per atom above the lowest, with another gap and another ranking of the magnetic orders. In our tests against measurement, r²SCAN bound trivalent americium too weakly, by about 0.8 eV for each Am atom, and tetravalent by 0.4. So it can make americium divalent where it really isn't.", "The ground state's moments on americium are the spins alone, without the orbital moments that spin–orbit coupling brings. In trivalent americium, the usual kind, the orbital moment cancels the spin, so americium may really have no moment.", "r²SCAN puts the filled 5f levels of americium too high and the empty ones too low, so the real gap may be much wider than r²SCAN's, as it was by 1.5 to 2 eV in our tests of three dioxides.", "The ground state's band edges weren't searched for again with spin–orbit coupling, so its gap with that may be too wide. The ground state's two gaps alone don't show whether spin–orbit coupling has inverted the bands.", "With spin–orbit coupling a gap in r²SCAN is usually too narrow, unless the bands are inverted, so it needn't be nearer the real one than the gap without.", "r²SCAN can choose the wrong magnetic order, or give one to a crystal that really has none."], "values": {"mean_charges_e": {"K": 0.83, "Am": 2.1, "Nb": 2.7, "O": -1.29}, "charges_of_unlike_sites_e": {"O1": -1.32, "O2": -1.23, "O3": -1.27, "O4": -1.33}, "mean_basin_volumes_Å3": {"K": 17.6, "Am": 17.7, "Nb": 10.4, "O": 14.3}}, "structure": {"cell": {"a": 12.511, "b": 5.665, "c": 8.746, "beta": 105.95}, "sites": [["K", "4i", 0.1157, 0, 0.4798], ["Am", "4i", 0.1302, 0, 0.93], ["Am", "4i", 0.4112, 0, 0.796], ["Nb", "4i", 0.3412, 0, 0.2947], ["O", "4g", 0, 0.2494, 0], ["O", "4i", 0.3259, 0, 0.4973], ["O", "8j", 0.0469, 0.2666, 0.7106], ["O", "8j", 0.2354, 0.2361, 0.166]], "relaxed_in": "r²SCAN", "starting_structure": "a guess, made by putting other elements into another crystal's structure, with its cell estimated from like compounds, by learned potentials and a fit to DFT's volumes"}, "ground_state": {"method": "r²SCAN", "program": "our DFT code", "energy_above_hull_meV_per_atom": 0, "magnetic_order": "antiferromagnetic"}, "run_times": {"this_property": ["Our DFT code, r²SCAN single point with Bader charges (40 atoms, 80 k-points, spin-polarised): 4.0 min on 16 vCPUs (Intel Xeon)."]}}